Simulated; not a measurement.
{"formula": "Yb", "space_group": "Fm-3m", "property": "relaxed structure and ground state", "method": {"name": "r²SCAN", "program": "dft", "spin_orbit_shift_from": {"band gap": "r²SCAN+SOC"}, "in_general": "The crystal is relaxed with density functional theory in a plane-wave PAW code, using r²SCAN, a meta-GGA functional, with spin. DFT starts from a learned potential's guess (PET-MAD or PET-OMat) where that lies near the starting structure, and from the starting structure too where the guess goes far. A few collinear magnetic orders are tried wherever a moment survives, and the relaxation keeps the starting symmetry unless such an order lowers it. All this is at 0 K, for perfectly ordered crystals, without zero-point energy, spin–orbit coupling, a Hubbard U or long-range dispersion forces.", "caveats": ["r²SCAN binds trivalent Yb too weakly, by about 0.6 eV for each Yb atom beyond its usual error, and divalent YbCl₂ by 0.4, in our tests against measurement. It also puts Yb's filled 4f levels too high, which narrows the gap of a compound of divalent Yb or closes it."]}, "notes": ["r²SCAN binds trivalent Yb too weakly, by about 0.6 eV for each Yb atom beyond its usual error, and divalent YbCl₂ by 0.4, in our tests against measurement. It also puts Yb's filled 4f levels too high, which narrows the gap of a compound of divalent Yb or closes it."], "structure": {"cell": {"a": 5.199}, "sites": [["Yb", "4a", 0, 0, 0]], "relaxed_in": "r²SCAN", "starting_structure": "a measured one from the Crystallography Open Database", "before_relaxation": {"space_group": "Fm-3m", "cell": {"a": 5.486}, "sites": [["Yb", "4a", 0, 0, 0]]}}, "values": {"volume_Å3_per_atom": 35.13, "density_g_per_cm3": 8.18, "formation_energy_eV_per_atom": 0.0, "cohesive_energy_eV_per_atom": 2.02, "band_gap_eV": 0.0, "formation_energy_with_spin_orbit_eV_per_atom": 0.0, "band_gap_with_spin_orbit_eV": 0.0, "magnetic_order": "none"}, "measured": ["Measured at an unlisted temperature: a = 5.486 Å (Spedding et al., Acta Crystallographica, 1956; COD 9010997). The relaxed volume is 14.9% smaller."], "notes_on_the_results": {"notes": ["Relaxed Yb: space group Fm-3m, 1 atom in the primitive cell, 35.13 Å³ per atom, 8.18 g/cm³", "Neighbours: Yb has 12 Yb at 3.68 Å [cuboctahedron].", "Formation energy: 0.000 eV per atom, from fcc Yb (space group Fm-3m).", "Magnetism: no moments. No lower state came from starting with parallel spins.", "Band gap (r²SCAN): none, or under 0.05 eV, as the valence and conduction bands touch or nearly do. They are at most 0.02 eV apart, and the search goes no further. The density of states at the Fermi level, averaged over about 0.1 eV, is 0.75 per eV per atom.", "Band gap in r²SCAN, with spin–orbit coupling: none, or at most 0.04 eV. Without it there is none, or at most 0.02 eV. The coupling raises the density of states at the Fermi level by 1.07 per eV per atom, to 1.82.", "In r²SCAN the coupling hardly changes the formation energy."]}, "run_times": {"this_calculation": ["r²SCAN single point, 3 runs (1 atom): from 2 s (12×12×12 k-mesh, light settings) to 9 s (12×12×12 k-mesh, spin-polarised, light settings) on 4 vCPUs (AMD EPYC), summing to 15 s.", "r²SCAN relaxation, 3 runs (1 atom): from 6 s (14×14×14 k-mesh, 2 steps) to 63 s (2,000 k-points, spin-polarised, 9 steps) on 4 vCPUs (AMD EPYC), summing to 79 s.", "r²SCAN single point with band energies (1 atom, 11×11×11 k-mesh, bands at 201 k-points): 4 s on 4 vCPUs (AMD EPYC).", "r²SCAN single point with density of states (1 atom, 16×16×16 k-mesh): 5 s on 4 vCPUs (AMD EPYC).", "r²SCAN+SOC single point with density of states (1 atom, 16×16×16 k-mesh): 23 s on 4 vCPUs (AMD EPYC).", "r²SCAN+SOC single point with band energies, 2 runs (1 atom, 16×16×16 k-mesh): 16 s (bands at 9 k-points) and 21 s (with a search for the band edges over many further k-points) on 4 vCPUs (AMD EPYC).", "Together these used 11 vCPU-minutes."]}}